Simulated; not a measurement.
{"formula": "SrNiRhP2", "space_group": "I-4m2", "property": "Bader charges", "method": {"name": "r²SCAN, with Bader's analysis of the density", "program": "our DFT code", "known_error": "In our tests on over 100 crystals, our DFT code's and VASP's mean charges of an element differed by 0.01 e in the median, and by about 0.3 e at most, in perchlorates, where our DFT code's match a calculation with all the electrons."}, "notes": ["A Bader charge is not an oxidation state: in a salt it's usually smaller, and in an alloy it also counts how the atoms share the space.", "Our own script averages the atoms' charges, and gives any maximum of the density on a bond between two like atoms of a non-metal or metalloid to those atoms.", "Electrons between the atoms, as in an electride, count as an atom's unless the density has a maximum there."], "values": {"mean_charges_e": {"Sr": 1.44, "Ni": 0.14, "Rh": -0.3, "P": -0.64}, "mean_basin_volumes_Å3": {"Sr": 18.4, "Ni": 12.3, "Rh": 17.3, "P": 20.5}}, "structure": {"cell": {"a": 3.926, "c": 11.552}, "sites": [["Sr", "2a", 0, 0, 0], ["Ni", "2c", 0, 0.5, 0.25], ["Rh", "2d", 0, 0.5, 0.75], ["P", "4e", 0, 0, 0.353]], "relaxed_in": "r²SCAN", "starting_structure": "a calculated one from the Alexandria database"}, "ground_state": {"method": "r²SCAN", "program": "our DFT code", "energy_above_hull_meV_per_atom": 68, "magnetic_order": "none"}, "run_times": {"this_property": ["Our DFT code, r²SCAN single point with Bader charges (5 atoms, 972 k-points): 20 s on 4 vCPUs (AMD EPYC)."]}}